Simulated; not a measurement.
{"what": "The least recoil energy that knocks Ru off a surface, as in sputtering and in the ion step of plasma atomic layer etching", "surface": "bare RuAl(110)", "kick": "It's given to the Ru atom, along the outward normal.", "series": "Other records change the material, its ending, the modifier, its coverage, the kicked atoms or the angle.", "method": "Born–Oppenheimer molecular dynamics in plane-wave PAW DFT, with r²SCAN in VASP, a cutoff of 400 eV and no dipole correction. It has a shifted 2×2 mesh, Gaussian smearing of 0.2 eV, whose free energy it follows, and the PAW files Al and Ru.", "search": "The kicked atoms are given one common velocity, and the rest start still, at 0 K. Velocity Verlet moves them on VASP's forces, with no thermostat and a time step that keeps each move under about 0.1 Å. As bonds stretch, the electrons are solved again from spin-polarised starts, and a lower state is taken. A trial near the threshold then goes back to about where that state became the lower. The energy that it still gains is added to the outward motion of the kicked atoms and their ligands. A trial ends once the leading atom has turned back, or has come clear, with whatever it carries, by 2.5 Å more than the covalent radii's sum and at least 4 Å, or by 0.8 Å less once it's over the whole slab and pulled by under 0.2 eV/Å. One that does neither in 1.6 ps or 700 steps, or that nears the slab's next image, counts as not leaving. One that is clear counts as leaving if it has energy to spare. That is its kinetic energy along the normal, less the binding that remains and the numerical drift of the total energy, of which a hot molecule, or one with atoms that weren't kicked, is charged only its rise's share. The binding comes from the slab and the fragment calculated apart, each neutral and as it stands. Kicks are tried until one that takes it off and one that doesn't lie within 6%. That assumes that a stronger kick never does less, which can fail where the atom runs into others or can take them with it. Where that seemed likely, a weaker kick was tried too.", "limits": "This is one site and one direction, and counts only the first flight. What leaves is taken to be neutral, and the electrons stay in their lowest state that was found. Their total spin is free to change, which a real flight may be too quick for, and would then cost more. There are no vibrations, which would spread the threshold, and no spin–orbit coupling, which would lower it for a heavy open-shell atom. It isn't the ion energy at which sputtering begins, since an ion passes on only part of its energy, and that has to be turned outwards.", "check_against_measurements": "Three thresholds in r²SCAN were checked against electron-beam damage. A threshold's largest part is the energy to free an atom, which was checked by 24 elements' cohesive energies, without zero-point or spin–orbit terms. In r²SCAN those are a mean of 0.36 eV (6%) off, and the differences between elements 0.51 eV (25%), of which 94% have the right sign. The three thresholds meet the marks that were set beforehand, and those differences miss theirs, of 20%. Neither check has a surface of this sort, so it's unchecked.", "slab": "Al₃₂Ru₃₂, over 100 Å². The slab was cut from the bulk crystal, with 4 atomic layers. The lowest 2 are held at the bulk's places. In r²SCAN+rVV10 this slab is slightly lower with weak magnetic moments, which may be an artefact of the functional. Its lattice is r²SCAN+rVV10's, from our DFT code. Its free atoms were relaxed in r²SCAN in VASP, to a largest force of 0.03 eV/Å. The relaxation was local, and in this one cell, so it can miss a reconstruction of the real face.", "threshold_in_r²SCAN": {"eV": 7.75, "between_eV": [7.453, 7.863], "found": "where the spare energy vanishes, by interpolation", "the_Ru_leaves_just_above_it_as": "Ru", "ratio_to_the_frozen_removal_energy": 1.07}, "the_kicked_atoms": {"about": "In r²SCAN, before the kick. Bonds are judged by distance, up to 1.25 times the covalent radii's sum, but none is counted between a compound's cations, and only one for an H on a non-metal. Bader's charges scatter by about 0.1 e between like atoms.", "kicked_mass_Da": 101.1, "depth_of_the_Ru_under_the_highest_atom_Å": 0.0, "bonds_to_the_rest_Å": {"Ru–Ru": [2.98, 2.98, 2.98, 2.98], "Ru–Al": [2.58, 2.58, 2.58, 2.58, 2.58, 2.58]}, "Bader_charges_e": {"the_kicked_Ru": -1.75, "mean_of_the_atoms_that_hold_it": {"Al": 1.78, "Ru": -1.85}}}, "frozen_removal_energy": {"about": "The energy to take the kicked atoms far away with every atom frozen, theirs and the slab's, as single points on the r²SCAN structure. The slab and the free atoms are each neutral, and each the lowest that a few starting spins led to. The other methods start from r²SCAN's electronic states, and only rVV10 has long-range dispersion. Nothing relaxes, so it's more than a desorption energy.", "eV": {"r²SCAN": 7.27, "r²SCAN+rVV10": 7.58, "PBEsol": 8.58, "RPBE": 6.83}, "the_methods": "agree that it costs energy", "spread_eV": 1.75, "spread_%_of_r²SCAN's": 24.1, "moments_in_r²SCAN_μB": {"free Ru": 4, "the slab that is left": 0.0}}, "trials_in_r²SCAN": [{"kick_eV": 7.453, "outcome": "Ru comes clear, but would fall back", "after_fs": 199, "steps_calculated": 60, "highest_rise_Å": 3.61, "kinetic_energy_along_the_normal_eV": 0.14, "binding_that_remains_eV": 0.43, "spare_eV": -0.31, "gained_by_changes_of_spin_state_eV": 0.04, "drift_of_the_total_energy_%_of_the_kick": 0.3}, {"kick_eV": 7.863, "outcome": "Ru leaves", "after_fs": 243, "steps_calculated": 74, "highest_rise_Å": 4.34, "kinetic_energy_along_the_normal_eV": 0.3, "binding_that_remains_eV": 0.17, "spare_eV": 0.12, "gained_by_changes_of_spin_state_eV": 0.03, "drift_of_the_total_energy_%_of_the_kick": 0.1}, {"kick_eV": 8.295, "outcome": "Ru leaves", "after_fs": 201, "steps_calculated": 64, "highest_rise_Å": 4.31, "kinetic_energy_along_the_normal_eV": 0.68, "binding_that_remains_eV": 0.19, "spare_eV": 0.53, "gained_by_changes_of_spin_state_eV": 0.03, "drift_of_the_total_energy_%_of_the_kick": -0.6}, {"kick_eV": 10.47, "outcome": "Ru leaves", "after_fs": 139, "steps_calculated": 49, "highest_rise_Å": 4.33, "kinetic_energy_along_the_normal_eV": 2.79, "binding_that_remains_eV": 0.19, "spare_eV": 2.68, "gained_by_changes_of_spin_state_eV": 0.07, "drift_of_the_total_energy_%_of_the_kick": -0.7}], "the_slowest_flight_that_left": {"about": "In r²SCAN, after the kick of 7.863 eV. The rise, the kinetic energy and the pull are along the normal, for the centre of mass of the kicked atoms with any ligands that hung on them, less any that have broken away. Their moment is that within the PAW spheres, which hold only part of it.", "columns": ["fs", "rise_Å", "kinetic_energy_eV", "the_cell's_potential_energy_eV", "pull_back_eV_per_Å", "moment_μB"], "rows": [[14.7, 0.56, 7.06, 0.79, 2.35, 1.02], [27.36, 1.0, 5.96, 1.86, 2.6, 1.89], [44.26, 1.54, 4.56, 3.23, 2.57, 2.46], [63.91, 2.07, 3.2, 4.49, 2.46, 2.74], [83.0, 2.5, 2.19, 5.53, 2.21, 2.86], [114.17, 3.05, 1.16, 6.52, 1.49, 3.0], [153.13, 3.54, 0.63, 7.08, 0.71, 3.18], [203.77, 4.03, 0.38, 7.1, 0.34, 3.26]], "hardest_pull_eV_per_Å": 2.69, "at_a_rise_of_Å": 1.18, "as_Ru_comes_clear": {"angle_from_the_normal_deg": 0, "kinetic_energy_of_its_sideways_motion_eV": 0.0, "kinetic_energy_of_the_slab_eV": 0.38, "largest_move_of_an_atom_of_the_slab_Å": 0.16}}, "least_energy_of_a_particle_that_could_give_the_kick": {"about": "By the kinematics of one elastic head-on collision, from the r²SCAN threshold. They hold only for one direct hit from behind the atom, as by an electron that has crossed a thin foil, and aren't thresholds for a plasma's ions.", "an_ion_eV": {"He": 52.9, "Ne": 14.0, "Ar": 9.54, "Kr": 7.82, "Xe": 7.88}, "an_electron_keV": 280.0}, "tests_of_the_method": {"The frozen removal energy in r²SCAN on a Γ-centred 3×3 mesh": {"eV": 7.23, "difference_eV": -0.03, "difference_%": -0.5}}, "structure": {"about": "In Å, with atoms counted from 0.", "cell": [[11.907, 0.0, 0.0], [-5.954, 8.42, 0.0], [0.0, 0.0, 20.3]], "symbols": ["Ru", "Ru", "Ru", "Ru", "Ru", "Ru", "Ru", "Ru", "Al", "Al", "Al", "Al", "Al", "Al", "Al", "Al", "Ru", "Ru", "Ru", "Ru", "Ru", "Ru", "Ru", "Ru", "Al", "Al", "Al", "Al", "Al", "Al", "Al", "Al", "Ru", "Ru", "Ru", "Ru", "Ru", "Ru", "Ru", "Ru", "Al", "Al", "Al", "Al", "Al", "Al", "Al", "Al", "Ru", "Ru", "Ru", "Ru", "Ru", "Ru", "Ru", "Ru", "Al", "Al", "Al", "Al", "Al", "Al", "Al", "Al"], "positions": [[-2.977, 6.315, 2.0], [0.0, 2.105, 2.0], [0.0, 6.315, 2.0], [2.977, 2.105, 2.0], [2.977, 6.315, 2.0], [5.954, 2.105, 2.0], [5.954, 6.315, 2.0], [8.93, 2.105, 2.0], [4.465, 0.0, 2.0], [1.488, 4.21, 2.0], [7.442, 0.0, 2.0], [4.465, 4.21, 2.0], [10.419, 0.0, 2.0], [7.442, 4.21, 2.0], [1.488, 0.0, 2.0], [-1.488, 4.21, 2.0], [2.977, 0.0, 4.105], [0.0, 4.21, 4.105], [5.954, 0.0, 4.105], [2.977, 4.21, 4.105], [8.93, 0.0, 4.105], [5.954, 4.21, 4.105], [0.0, 0.0, 4.105], [-2.977, 4.21, 4.105], [4.465, 2.105, 4.105], [1.488, 6.315, 4.105], [7.442, 2.105, 4.105], [4.465, 6.315, 4.105], [-1.488, 2.105, 4.105], [-4.465, 6.315, 4.105], [1.488, 2.105, 4.105], [-1.488, 6.315, 4.105], [2.977, 2.105, 6.2], [0.001, 6.315, 6.2], [5.954, 2.105, 6.2], [2.976, 6.315, 6.201], [8.931, 2.105, 6.2], [5.954, 6.315, 6.2], [0.0, 2.105, 6.201], [-2.977, 6.315, 6.201], [4.465, 4.21, 6.2], [7.442, 0.0, 6.2], [7.442, 4.21, 6.2], [10.419, 0.0, 6.2], [-1.488, 4.21, 6.2], [1.488, 0.0, 6.2], [1.488, 4.21, 6.2], [4.465, 0.0, 6.2], [2.977, 4.211, 8.31], [5.953, 0.001, 8.309], [5.954, 4.211, 8.309], [8.93, 0.001, 8.309], [-2.977, 4.21, 8.31], [0.0, 0.001, 8.31], [0.0, 4.211, 8.309], [2.977, 0.001, 8.309], [4.465, 6.315, 8.297], [7.442, 2.106, 8.297], [-4.465, 6.316, 8.297], [-1.489, 2.106, 8.297], [-1.489, 6.315, 8.297], [1.488, 2.106, 8.297], [1.488, 6.315, 8.297], [4.465, 2.107, 8.297]], "held_atoms": [0, 1, 2, 3, 4, 5, 6, 7, 8, 9, 10, 11, 12, 13, 14, 15, 16, 17, 18, 19, 20, 21, 22, 23, 24, 25, 26, 27, 28, 29, 30, 31], "kicked_atoms": [48], "direction_of_the_kick": [0, 0, 1], "moves_of_over_0.2_Å_by_the_end_of_the_trial_at_7.863_eV": {"Ru 48": [0.0, 0.01, 4.34]}}, "run_times": ["r²SCAN relaxation in VASP (64 atoms): 828 s on 32 vCPUs (AMD EPYC).", "single point in VASP (r²SCAN), 8 runs (63 to 64 atoms): 203 to 1,117 s each on 32 vCPUs (AMD EPYC, Intel Xeon).", "single points of a free atom or molecule in VASP, in several spin states (r²SCAN) (1 atoms): 631 s on 16 vCPUs (AMD EPYC).", "a leg of a r²SCAN trajectory in VASP, 12 runs (64 atoms): 1,289 to 6,336 s each on 32 vCPUs (AMD EPYC, Intel Xeon).", "single points in VASP (r²SCAN, r²SCAN+rVV10, PBEsol, RPBE), 2 runs (63 to 64 atoms): 321 to 330 s each on 32 vCPUs (AMD EPYC).", "single points of a free atom or molecule in VASP, in several spin states (r²SCAN, r²SCAN+rVV10, PBEsol, RPBE) (1 atoms): 620 s on 16 vCPUs (AMD EPYC).", "r²SCAN single point in VASP, with Bader's charges by critic2 (64 atoms): 333 s on 32 vCPUs (AMD EPYC)."]}